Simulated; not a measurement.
{"material": "amorphous Ba₂Ga₂O₅ on GaN", "family": "amorphous insulators on GaN and silicon carbide", "design": {"channel": "GaN", "host": "Ga", "guest": "Ba", "share": 0.5, "nitrogen": 0}, "what": "one periodic stack of amorphous Ba₂Ga₂O₅ and GaN(0001), with two interfaces", "formula": "Ba24Ga144H18N120O69", "method": "Quenched from the melt with the learned potential PET-MAD, and partly relaxed in r²SCAN with the channel's inner planes held. The barriers use this stack's line-up, HSE06 edges for the channel, and dielectric-dependent PBE0 edges for the vibrating glass. The channel is two mirrored halves, whose backs are capped with hydrogen and face each other across a gap.", "check_against_measurements": {"summary": "Barriers for holes were compared with 18 photoemission values from three groups, mostly of simple oxides on GaN. A change of insulator within one group's values was 0.63 eV off, against 1.03 eV for predicting no change, but among the metal oxides alone it was hardly better than predicting no change. Barriers for electrons failed the same check (1.6 eV off, no better than no change), and oxynitrides, the interface's own dipole and the other properties are unchecked.", "properties": {"barrier for holes": {"bar": "missed, with an error in a change of 0.63 eV, where 0.5 was allowed and predicting no change gives 1.03", "least_change_taken_as_resolved": "0.65 eV"}}, "failed": {"barrier for electrons": "an error in a change of 1.63 eV, against a bar of 0.50 and 1.60 for predicting no change"}}, "known_limit": "Against 12 measured cases on GaN and SiC, ten of this method's conduction edges were within about 0.8 eV, as often high as low. MgO's was about 3 eV too low, and that of an oxide of Al and Ti 1.5 eV too high. So a change in the barrier for electrons between insulators was no better than predicting none.", "caveats": ["By our own rule, a cell is partly crystallised if its cations' strongest Bragg peak is over half a perfect crystal's. Glassy ones have 0.15 to 0.4 of it, and some lie between.", "The hybrid's gaps of these glasses can miss those of real films by about 2 eV either way. Silica's is 9.9 eV against a measured 8.9 (Afanas'ev and Stesmans, 2000), and MgO's barriers on GaN are 2.3 eV for holes and 0.1 for electrons, against a measured 1.2 and 2.8 (Supardan and colleagues, 2019)."], "against_photoemission": "This very pair wasn't compared. In the check's Ga₂O₃ on GaN, the insulator's conduction edge over the channel's valence edge is 0.38 eV below one group's measured value, and the barrier for holes is within 0.1 eV of one group's measured value. This design may miss by another amount.", "quench_ps": 13.8, "partly_crystallised": false, "strongest_bragg_peak_of_the_cations": 0.206, "barriers_ev": {"electrons": 1.423, "holes": 0.541}, "r2scan_gap_at_one_k_point_ev": 1.762, "largest_force_left_ev_angstrom": 0.089, "structure_from_learned_potential": {"lattice_angstrom": [[9.567, 5.524, 0.0], [-9.567, 5.524, 0.0], [0.0, 0.0, 50.184]], "sites_fractional": [["Ga", 0.0015, 0.5058, 0.5628], ["Ga", 0.1698, 0.8376, 0.5486], ["Ga", 0.0019, 0.0026, 0.5483], ["Ga", 0.1688, 0.3366, 0.5592], ["Ga", 0.34, 0.6698, 0.5574], ["Ga", 0.322, 0.1529, 0.5614], ["Ga", 0.5013, 0.4979, 0.5611], ["Ga", 0.668, 0.8293, 0.561], ["Ga", 0.5097, 0.0026, 0.561], ["Ga", 0.6659, 0.3355, 0.5635], ["Ga", 0.841, 0.6738, 0.5614], ["Ga", 0.838, 0.1707, 0.5587], ["N", 0.1684, 0.6682, 0.5459], ["N", 0.3427, 0.0007, 0.5456], ["N", 0.1684, 0.1707, 0.5451], ["N", 0.3365, 0.5006, 0.5459], ["N", 0.5074, 0.8373, 0.5462], ["N", 0.4924, 0.3254, 0.5484], ["N", 0.6698, 0.665, 0.5476], ["N", 0.8322, 0.9987, 0.5453], ["N", 0.6702, 0.1714, 0.5473], ["N", 0.8347, 0.5036, 0.5481], ["N", 0.0024, 0.8356, 0.5432], ["N", 0.0032, 0.3399, 0.547], ["Ga", 0.1662, 0.6626, 0.5066], ["Ga", 0.3386, 0.004, 0.5064], ["Ga", 0.1708, 0.1709, 0.5062], ["Ga", 0.3348, 0.4998, 0.5075], ["Ga", 0.5014, 0.8346, 0.5077], ["Ga", 0.5003, 0.3332, 0.5091], ["Ga", 0.6666, 0.666, 0.5085], ["Ga", 0.8292, 0.9996, 0.5063], ["Ga", 0.6668, 0.1685, 0.5084], ["Ga", 0.833, 0.4996, 0.509], ["Ga", 0.9974, 0.8306, 0.5044], ["Ga", 0.0005, 0.3347, 0.5081], ["N", 0.0, 0.5, 0.4946], ["N", 0.1667, 0.8333, 0.4946], ["N", 0.0, 0.0, 0.4946], ["N", 0.1667, 0.3333, 0.4946], ["N", 0.3333, 0.6667, 0.4946], ["N", 0.3333, 0.1667, 0.4946], ["N", 0.5, 0.5, 0.4946], ["N", 0.6667, 0.8333, 0.4946], ["N", 0.5, 0.0, 0.4946], ["N", 0.6667, 0.3333, 0.4946], ["N", 0.8333, 0.6667, 0.4946], ["N", 0.8333, 0.1667, 0.4946], ["Ga", 0.0, 0.5, 0.4556], ["Ga", 0.1667, 0.8333, 0.4556], ["Ga", 0.0, 0.0, 0.4556], ["Ga", 0.1667, 0.3333, 0.4556], ["Ga", 0.3333, 0.6667, 0.4556], ["Ga", 0.3333, 0.1667, 0.4556], ["Ga", 0.5, 0.5, 0.4556], ["Ga", 0.6667, 0.8333, 0.4556], ["Ga", 0.5, 0.0, 0.4556], ["Ga", 0.6667, 0.3333, 0.4556], ["Ga", 0.8333, 0.6667, 0.4556], ["Ga", 0.8333, 0.1667, 0.4556], ["N", 0.1667, 0.6667, 0.4428], ["N", 0.3333, 1.0, 0.4428], ["N", 0.1667, 0.1667, 0.4428], ["N", 0.3333, 0.5, 0.4428], ["N", 0.5, 0.8333, 0.4428], ["N", 0.5, 0.3333, 0.4428], ["N", 0.6667, 0.6667, 0.4428], ["N", 0.8333, 1.0, 0.4428], ["N", 0.6667, 0.1667, 0.4428], ["N", 0.8333, 0.5, 0.4428], ["N", 0.0, 0.8333, 0.4428], ["N", 1.0, 0.3333, 0.4428], ["Ga", 0.1667, 0.6667, 0.4038], ["Ga", 0.3333, 1.0, 0.4038], ["Ga", 0.1667, 0.1667, 0.4038], ["Ga", 0.3333, 0.5, 0.4038], ["Ga", 0.5, 0.8333, 0.4038], ["Ga", 0.5, 0.3333, 0.4038], ["Ga", 0.6667, 0.6667, 0.4038], ["Ga", 0.8333, 1.0, 0.4038], ["Ga", 0.6667, 0.1667, 0.4038], ["Ga", 0.8333, 0.5, 0.4038], ["Ga", 0.0, 0.8333, 0.4038], ["Ga", 1.0, 0.3333, 0.4038], ["N", 0.0, 0.5, 0.3911], ["N", 0.1667, 0.8333, 0.3911], ["N", 0.0, 0.0, 0.3911], ["N", 0.1667, 0.3333, 0.3911], ["N", 0.3333, 0.6667, 0.3911], ["N", 0.3333, 0.1667, 0.3911], ["N", 0.5, 0.5, 0.3911], ["N", 0.6667, 0.8333, 0.3911], ["N", 0.5, 0.0, 0.3911], ["N", 0.6667, 0.3333, 0.3911], ["N", 0.8333, 0.6667, 0.3911], ["N", 0.8333, 0.1667, 0.3911], ["Ga", 0.0, 0.5, 0.3521], ["Ga", 0.1667, 0.8333, 0.3521], ["Ga", 0.0, 0.0, 0.3521], ["Ga", 0.1667, 0.3333, 0.3521], ["Ga", 0.3333, 0.6667, 0.3521], ["Ga", 0.3333, 0.1667, 0.3521], ["Ga", 0.5, 0.5, 0.3521], ["Ga", 0.6667, 0.8333, 0.3521], ["Ga", 0.5, 0.0, 0.3521], ["Ga", 0.6667, 0.3333, 0.3521], ["Ga", 0.8333, 0.6667, 0.3521], ["Ga", 0.8333, 0.1667, 0.3521], ["N", 0.1667, 0.6667, 0.3393], ["N", 0.3333, 1.0, 0.3393], ["N", 0.1667, 0.1667, 0.3393], ["N", 0.3333, 0.5, 0.3393], ["N", 0.5, 0.8333, 0.3393], ["N", 0.5, 0.3333, 0.3393], ["N", 0.6667, 0.6667, 0.3393], ["N", 0.8333, 1.0, 0.3393], ["N", 0.6667, 0.1667, 0.3393], ["N", 0.8333, 0.5, 0.3393], ["N", 0.0, 0.8333, 0.3393], ["N", 1.0, 0.3333, 0.3393], ["H", 0.3333, 1.0, 0.319], ["H", 0.1667, 0.1667, 0.319], ["H", 0.3333, 0.5, 0.319], ["H", 0.5, 0.8333, 0.319], ["H", 0.6667, 0.6667, 0.319], ["H", 0.6667, 0.1667, 0.319], ["H", 0.8333, 0.5, 0.319], ["H", 0.0, 0.8333, 0.319], ["H", 1.0, 0.3333, 0.319], ["Ga", 0.0017, 0.4998, 0.001], ["Ga", 0.1651, 0.8319, 0.9991], ["Ga", 0.9983, 0.9993, 0.9997], ["Ga", 0.1666, 0.3323, 0.0022], ["Ga", 0.3352, 0.6683, 0.0025], ["Ga", 0.334, 0.1628, 0.0016], ["Ga", 0.4984, 0.4985, 0.0013], ["Ga", 0.666, 0.8345, 0.0014], ["Ga", 0.4993, 0.9987, 0.0002], ["Ga", 0.6682, 0.3353, 0.0004], ["Ga", 0.833, 0.6694, 0.9993], ["Ga", 0.8337, 0.1661, 0.9991], ["N", 0.1665, 0.6669, 0.0131], ["N", 0.3325, 0.997, 0.0131], ["N", 0.167, 0.165, 0.0128], ["N", 0.3342, 0.4999, 0.0139], ["N", 0.5008, 0.8349, 0.0137], ["N", 0.5007, 0.332, 0.0132], ["N", 0.6655, 0.6657, 0.0128], ["N", 0.8321, 0.0011, 0.0132], ["N", 0.6657, 0.1672, 0.0121], ["N", 0.8353, 0.5036, 0.0124], ["N", 0.9988, 0.832, 0.0124], ["N", 1.0, 0.3324, 0.0134], ["Ga", 0.1663, 0.6671, 0.0519], ["Ga", 0.3332, 0.999, 0.0519], ["Ga", 0.1663, 0.1658, 0.0519], ["Ga", 0.3337, 0.5, 0.0525], ["Ga", 0.5006, 0.834, 0.0523], ["Ga", 0.5004, 0.333, 0.0521], ["Ga", 0.667, 0.6667, 0.0518], ["Ga", 0.8336, 0.0008, 0.0517], ["Ga", 0.6668, 0.1666, 0.0514], ["Ga", 0.8338, 0.501, 0.0516], ["Ga", 0.9999, 0.8331, 0.0514], ["Ga", 0.9995, 0.3329, 0.052], ["N", 0.0, 0.5, 0.0645], ["N", 0.1667, 0.8333, 0.0645], ["N", 0.0, 0.0, 0.0645], ["N", 0.1667, 0.3333, 0.0645], ["N", 0.3333, 0.6667, 0.0645], ["N", 0.3333, 0.1667, 0.0645], ["N", 0.5, 0.5, 0.0645], ["N", 0.6667, 0.8333, 0.0645], ["N", 0.5, 0.0, 0.0645], ["N", 0.6667, 0.3333, 0.0645], ["N", 0.8333, 0.6667, 0.0645], ["N", 0.8333, 0.1667, 0.0645], ["Ga", 0.0, 0.5, 0.1035], ["Ga", 0.1667, 0.8333, 0.1035], ["Ga", 0.0, 0.0, 0.1035], ["Ga", 0.1667, 0.3333, 0.1035], ["Ga", 0.3333, 0.6667, 0.1035], ["Ga", 0.3333, 0.1667, 0.1035], ["Ga", 0.5, 0.5, 0.1035], ["Ga", 0.6667, 0.8333, 0.1035], ["Ga", 0.5, 0.0, 0.1035], ["Ga", 0.6667, 0.3333, 0.1035], ["Ga", 0.8333, 0.6667, 0.1035], ["Ga", 0.8333, 0.1667, 0.1035], ["N", 0.1667, 0.6667, 0.1163], ["N", 0.3333, 1.0, 0.1163], ["N", 0.1667, 0.1667, 0.1163], ["N", 0.3333, 0.5, 0.1163], ["N", 0.5, 0.8333, 0.1163], ["N", 0.5, 0.3333, 0.1163], ["N", 0.6667, 0.6667, 0.1163], ["N", 0.8333, 1.0, 0.1163], ["N", 0.6667, 0.1667, 0.1163], ["N", 0.8333, 0.5, 0.1163], ["N", 0.0, 0.8333, 0.1163], ["N", 1.0, 0.3333, 0.1163], ["Ga", 0.1667, 0.6667, 0.1553], ["Ga", 0.3333, 1.0, 0.1553], ["Ga", 0.1667, 0.1667, 0.1553], ["Ga", 0.3333, 0.5, 0.1553], ["Ga", 0.5, 0.8333, 0.1553], ["Ga", 0.5, 0.3333, 0.1553], ["Ga", 0.6667, 0.6667, 0.1553], ["Ga", 0.8333, 1.0, 0.1553], ["Ga", 0.6667, 0.1667, 0.1553], ["Ga", 0.8333, 0.5, 0.1553], ["Ga", 0.0, 0.8333, 0.1553], ["Ga", 1.0, 0.3333, 0.1553], ["N", 0.0, 0.5, 0.168], ["N", 0.1667, 0.8333, 0.168], ["N", 0.0, 0.0, 0.168], ["N", 0.1667, 0.3333, 0.168], ["N", 0.3333, 0.6667, 0.168], ["N", 0.3333, 0.1667, 0.168], ["N", 0.5, 0.5, 0.168], ["N", 0.6667, 0.8333, 0.168], ["N", 0.5, 0.0, 0.168], ["N", 0.6667, 0.3333, 0.168], ["N", 0.8333, 0.6667, 0.168], ["N", 0.8333, 0.1667, 0.168], ["Ga", 0.0, 0.5, 0.207], ["Ga", 0.1667, 0.8333, 0.207], ["Ga", 0.0, 0.0, 0.207], ["Ga", 0.1667, 0.3333, 0.207], ["Ga", 0.3333, 0.6667, 0.207], ["Ga", 0.3333, 0.1667, 0.207], ["Ga", 0.5, 0.5, 0.207], ["Ga", 0.6667, 0.8333, 0.207], ["Ga", 0.5, 0.0, 0.207], ["Ga", 0.6667, 0.3333, 0.207], ["Ga", 0.8333, 0.6667, 0.207], ["Ga", 0.8333, 0.1667, 0.207], ["N", 0.1667, 0.6667, 0.2198], ["N", 0.3333, 1.0, 0.2198], ["N", 0.1667, 0.1667, 0.2198], ["N", 0.3333, 0.5, 0.2198], ["N", 0.5, 0.8333, 0.2198], ["N", 0.5, 0.3333, 0.2198], ["N", 0.6667, 0.6667, 0.2198], ["N", 0.8333, 1.0, 0.2198], ["N", 0.6667, 0.1667, 0.2198], ["N", 0.8333, 0.5, 0.2198], ["N", 0.0, 0.8333, 0.2198], ["N", 1.0, 0.3333, 0.2198], ["H", 0.3333, 1.0, 0.2401], ["H", 0.1667, 0.1667, 0.2401], ["H", 0.3333, 0.5, 0.2401], ["H", 0.5, 0.8333, 0.2401], ["H", 0.6667, 0.6667, 0.2401], ["H", 0.6667, 0.1667, 0.2401], ["H", 0.8333, 0.5, 0.2401], ["H", 0.0, 0.8333, 0.2401], ["H", 1.0, 0.3333, 0.2401], ["Ga", 0.1888, 0.0345, 0.8353], ["Ba", 0.435, 0.22, 0.8892], ["Ga", 0.4973, 0.8249, 0.9478], ["O", 0.8466, 0.1484, 0.5945], ["Ga", 0.6621, 0.5037, 0.9477], ["O", 0.645, 0.3886, 0.8589], ["Ga", 0.5116, 0.7899, 0.7224], ["Ba", 0.058, 0.6738, 0.9186], ["O", 0.1839, 0.3366, 0.5957], ["O", 0.6899, 0.8513, 0.5971], ["O", 0.0197, 0.7746, 0.7613], ["O", 0.0239, 0.3027, 0.6782], ["Ba", 0.6109, 0.5435, 0.82], ["O", 0.0132, 0.4904, 0.9638], ["Ga", 0.7031, 0.5425, 0.8802], ["O", 0.3975, 0.4584, 0.7854], ["O", 0.6059, 0.4841, 0.6614], ["Ba", 0.3983, 0.8733, 0.8739], ["Ga", 0.9698, 0.2503, 0.7936], ["O", 0.6571, 0.3484, 0.599], ["O", 0.4843, 0.7972, 0.9132], ["O", 0.2478, 0.0693, 0.5934], ["Ba", 0.4823, 0.4713, 0.7348], ["Ga", 0.152, 0.5614, 0.8309], ["O", 0.6442, 0.0189, 0.8535], ["O", 0.6445, 0.7773, 0.7439], ["Ga", 0.8214, 0.8521, 0.948], ["Ba", 0.6717, 0.1966, 0.7508], ["O", 0.022, 0.5349, 0.5985], ["O", 0.9177, 0.6862, 0.8177], ["O", 0.7427, 0.0173, 0.6443], ["Ba", 0.413, 0.7142, 0.7796], ["Ga", 0.6196, 0.3638, 0.6839], ["O", 0.4761, 0.9716, 0.9632], ["O", 0.9054, 0.8159, 0.6599], ["O", 0.3486, 0.6114, 0.7295], ["Ga", 0.3314, 0.3125, 0.9501], ["O", 0.0548, 0.9139, 0.8567], ["O", 0.3709, 0.0755, 0.844], ["O", 0.7581, 0.334, 0.6677], ["O", 0.5183, 0.9965, 0.5981], ["Ba", 0.8184, 0.2903, 0.8638], ["O", 0.171, 0.8398, 0.9628], ["O", 0.3155, 0.5243, 0.643], ["O", 0.1032, 0.2063, 0.7793], ["O", 0.6158, 0.4788, 0.9133], ["O", 0.4028, 0.1993, 0.786], ["Ba", 0.906, 0.6498, 0.7166], ["Ba", 0.8967, 0.0345, 0.6855], ["O", 0.5355, 0.7943, 0.6863], ["Ba", 0.4259, 0.274, 0.6257], ["O", 0.8451, 0.9044, 0.9145], ["O", 0.1717, 0.6577, 0.7998], ["Ba", 0.811, 0.907, 0.8668], ["Ba", 0.6018, 0.6992, 0.6452], ["Ga", 0.3279, 0.5109, 0.6075], ["O", 0.9761, 0.9934, 0.9642], ["O", 0.6541, 0.8304, 0.9643], ["Ga", 0.2646, 0.1458, 0.6898], ["Ga", 0.0678, 0.7459, 0.7942], ["O", 0.222, 0.2178, 0.8296], ["Ba", 0.5623, 0.0347, 0.6769], ["Ba", 0.2393, 0.6113, 0.6812], ["O", 0.1652, 0.7814, 0.6574], ["Ba", 0.9781, 0.9808, 0.6141], ["O", 0.143, 0.9509, 0.7026], ["Ba", 0.1107, 0.3632, 0.7343], ["Ba", 0.9976, 0.3345, 0.628], ["O", 0.8452, 0.3434, 0.9128], ["Ba", 0.0065, 0.1787, 0.9222], ["Ga", 0.092, 0.8894, 0.6673], ["O", 0.837, 0.1861, 0.9631], ["O", 0.995, 0.4955, 0.7093], ["Ga", 0.2823, 0.2746, 0.7927], ["O", 0.2632, 0.2452, 0.718], ["O", 0.9143, 0.3151, 0.7667], ["O", 0.5217, 0.004, 0.7979], ["O", 0.9015, 0.7448, 0.5945], ["O", 0.4879, 0.5052, 0.5978], ["O", 0.1999, 0.9405, 0.8039], ["Ba", 0.2349, 0.8112, 0.61], ["O", 0.6323, 0.8039, 0.8106], ["O", 0.8061, 0.6746, 0.9611], ["Ga", 0.8352, 0.3338, 0.9478], ["O", 0.8335, 0.0814, 0.8061], ["O", 0.1289, 0.6698, 0.8562], ["O", 0.4937, 0.4685, 0.964], ["O", 0.3268, 0.9799, 0.9126], ["O", 0.1927, 0.3506, 0.965], ["O", 0.6674, 0.4099, 0.7192], ["Ga", 0.6519, 0.9777, 0.8185], ["Ga", 0.3247, 0.9894, 0.9481], ["O", 0.3417, 0.67, 0.5935], ["O", 0.6978, 0.3691, 0.9632], ["Ga", 0.8827, 0.3288, 0.6919], ["O", 0.447, 0.192, 0.6811], ["O", 0.3405, 0.1587, 0.964], ["O", 0.0141, 0.2031, 0.8713], ["O", 0.2672, 0.5032, 0.8474], ["O", 0.4661, 0.925, 0.7334], ["O", 0.3428, 0.665, 0.9655], ["Ga", 0.187, 0.5095, 0.9508], ["Ba", 0.402, 0.5522, 0.8946], ["O", 0.8923, 0.6496, 0.8814], ["Ga", 0.1357, 0.3099, 0.8467], ["Ga", 0.4047, 0.0649, 0.8081], ["Ba", 0.8458, 0.8946, 0.7767], ["O", 0.1752, 0.5217, 0.9163], ["O", 0.6274, 0.6408, 0.8652], ["Ga", 0.9966, 0.7256, 0.8514], ["Ga", 0.6829, 0.0065, 0.6097], ["Ba", 0.2685, 0.9843, 0.7457], ["O", 0.0275, 0.3658, 0.8242], ["Ba", 0.8287, 0.5495, 0.6285], ["O", 0.7778, 0.1598, 0.7098], ["O", 0.2898, 0.296, 0.9159], ["O", 0.167, 0.0843, 0.6573]]}, "structure_after_r2scan": {"lattice_angstrom": [[9.567, 5.524, 0.0], [-9.567, 5.524, 0.0], [0.0, 0.0, 50.184]], "sites_fractional": [["Ga", 0.9997, 0.503, 0.563], ["Ga", 0.1689, 0.8378, 0.5498], ["Ga", 0.0019, 0.0024, 0.5495], ["Ga", 0.1679, 0.3352, 0.5591], ["Ga", 0.3387, 0.6688, 0.5575], ["Ga", 0.3212, 0.1518, 0.5611], ["Ga", 0.4996, 0.4966, 0.5612], ["Ga", 0.6669, 0.8281, 0.5606], ["Ga", 0.5082, 0.0012, 0.5609], ["Ga", 0.663, 0.3331, 0.5631], ["Ga", 0.839, 0.6711, 0.5614], ["Ga", 0.8363, 0.1693, 0.559], ["N", 0.1667, 0.6675, 0.5462], ["N", 0.3421, 0.9999, 0.5454], ["N", 0.168, 0.1699, 0.545], ["N", 0.3354, 0.5, 0.5458], ["N", 0.506, 0.8358, 0.5461], ["N", 0.491, 0.3249, 0.5482], ["N", 0.6684, 0.6634, 0.5475], ["N", 0.832, 0.9981, 0.5455], ["N", 0.669, 0.1698, 0.5472], ["N", 0.8332, 0.5012, 0.5481], ["N", 0.001, 0.8348, 0.5436], ["N", 0.002, 0.338, 0.5471], ["Ga", 0.1659, 0.663, 0.507], ["Ga", 0.3382, 0.0034, 0.5066], ["Ga", 0.1701, 0.1705, 0.5063], ["Ga", 0.3346, 0.4997, 0.5076], ["Ga", 0.5012, 0.8345, 0.5077], ["Ga", 0.4997, 0.3329, 0.5091], ["Ga", 0.6663, 0.6656, 0.5085], ["Ga", 0.8297, 0.9996, 0.5066], ["Ga", 0.6666, 0.1682, 0.5084], ["Ga", 0.8328, 0.4992, 0.5091], ["Ga", 0.9975, 0.8308, 0.505], ["Ga", 0.0002, 0.3346, 0.5082], ["N", 0.0, 0.5, 0.4946], ["N", 0.1667, 0.8333, 0.4946], ["N", 0.0, 0.0, 0.4946], ["N", 0.1667, 0.3333, 0.4946], ["N", 0.3333, 0.6667, 0.4946], ["N", 0.3333, 0.1667, 0.4946], ["N", 0.5, 0.5, 0.4946], ["N", 0.6667, 0.8333, 0.4946], ["N", 0.5, 0.0, 0.4946], ["N", 0.6667, 0.3333, 0.4946], ["N", 0.8333, 0.6667, 0.4946], ["N", 0.8333, 0.1667, 0.4946], ["Ga", 0.0, 0.5, 0.4556], ["Ga", 0.1667, 0.8333, 0.4556], ["Ga", 0.0, 0.0, 0.4556], ["Ga", 0.1667, 0.3333, 0.4556], ["Ga", 0.3333, 0.6667, 0.4556], ["Ga", 0.3333, 0.1667, 0.4556], ["Ga", 0.5, 0.5, 0.4556], ["Ga", 0.6667, 0.8333, 0.4556], ["Ga", 0.5, 0.0, 0.4556], ["Ga", 0.6667, 0.3333, 0.4556], ["Ga", 0.8333, 0.6667, 0.4556], ["Ga", 0.8333, 0.1667, 0.4556], ["N", 0.1667, 0.6667, 0.4428], ["N", 0.3333, 1.0, 0.4428], ["N", 0.1667, 0.1667, 0.4428], ["N", 0.3333, 0.5, 0.4428], ["N", 0.5, 0.8333, 0.4428], ["N", 0.5, 0.3333, 0.4428], ["N", 0.6667, 0.6667, 0.4428], ["N", 0.8333, 1.0, 0.4428], ["N", 0.6667, 0.1667, 0.4428], ["N", 0.8333, 0.5, 0.4428], ["N", 0.0, 0.8333, 0.4428], ["N", 1.0, 0.3333, 0.4428], ["Ga", 0.1667, 0.6667, 0.4038], ["Ga", 0.3333, 1.0, 0.4038], ["Ga", 0.1667, 0.1667, 0.4038], ["Ga", 0.3333, 0.5, 0.4038], ["Ga", 0.5, 0.8333, 0.4038], ["Ga", 0.5, 0.3333, 0.4038], ["Ga", 0.6667, 0.6667, 0.4038], ["Ga", 0.8333, 1.0, 0.4038], ["Ga", 0.6667, 0.1667, 0.4038], ["Ga", 0.8333, 0.5, 0.4038], ["Ga", 0.0, 0.8333, 0.4038], ["Ga", 1.0, 0.3333, 0.4038], ["N", 0.0, 0.5, 0.3911], ["N", 0.1667, 0.8333, 0.3911], ["N", 0.0, 0.0, 0.3911], ["N", 0.1667, 0.3333, 0.3911], ["N", 0.3333, 0.6667, 0.3911], ["N", 0.3333, 0.1667, 0.3911], ["N", 0.5, 0.5, 0.3911], ["N", 0.6667, 0.8333, 0.3911], ["N", 0.5, 0.0, 0.3911], ["N", 0.6667, 0.3333, 0.3911], ["N", 0.8333, 0.6667, 0.3911], ["N", 0.8333, 0.1667, 0.3911], ["Ga", 0.0, 0.5, 0.3521], ["Ga", 0.1667, 0.8333, 0.3521], ["Ga", 0.0, 0.0, 0.3521], ["Ga", 0.1667, 0.3333, 0.3521], ["Ga", 0.3333, 0.6667, 0.3521], ["Ga", 0.3333, 0.1667, 0.3521], ["Ga", 0.5, 0.5, 0.3521], ["Ga", 0.6667, 0.8333, 0.3521], ["Ga", 0.5, 0.0, 0.3521], ["Ga", 0.6667, 0.3333, 0.3521], ["Ga", 0.8333, 0.6667, 0.3521], ["Ga", 0.8333, 0.1667, 0.3521], ["N", 0.1667, 0.6667, 0.3393], ["N", 0.3333, 1.0, 0.3393], ["N", 0.1667, 0.1667, 0.3393], ["N", 0.3333, 0.5, 0.3393], ["N", 0.5, 0.8333, 0.3393], ["N", 0.5, 0.3333, 0.3393], ["N", 0.6667, 0.6667, 0.3393], ["N", 0.8333, 1.0, 0.3393], ["N", 0.6667, 0.1667, 0.3393], ["N", 0.8333, 0.5, 0.3393], ["N", 0.0, 0.8333, 0.3393], ["N", 1.0, 0.3333, 0.3393], ["H", 0.3333, 1.0, 0.319], ["H", 0.1667, 0.1667, 0.319], ["H", 0.3333, 0.5, 0.319], ["H", 0.5, 0.8333, 0.319], ["H", 0.6667, 0.6667, 0.319], ["H", 0.6667, 0.1667, 0.319], ["H", 0.8333, 0.5, 0.319], ["H", 0.0, 0.8333, 0.319], ["H", 1.0, 0.3333, 0.319], ["Ga", 0.9999, 0.4997, 0.0009], ["Ga", 0.1633, 0.8312, 0.9989], ["Ga", 0.9965, 0.9986, 0.9993], ["Ga", 0.1647, 0.3322, 0.0018], ["Ga", 0.3338, 0.6679, 0.0019], ["Ga", 0.3325, 0.1626, 0.0011], ["Ga", 0.4964, 0.4979, 0.0011], ["Ga", 0.6639, 0.834, 0.001], ["Ga", 0.4975, 0.9982, 0.9997], ["Ga", 0.6662, 0.3347, 0.0004], ["Ga", 0.8313, 0.6685, 0.999], ["Ga", 0.8321, 0.1659, 0.9987], ["N", 0.1656, 0.6666, 0.013], ["N", 0.3313, 0.9969, 0.0129], ["N", 0.1656, 0.1648, 0.0126], ["N", 0.3326, 0.4997, 0.0137], ["N", 0.4991, 0.8346, 0.0135], ["N", 0.4989, 0.3316, 0.0131], ["N", 0.664, 0.6653, 0.0126], ["N", 0.8305, 0.0008, 0.013], ["N", 0.664, 0.1665, 0.012], ["N", 0.8336, 0.5031, 0.0124], ["N", 0.9971, 0.8313, 0.0123], ["N", 0.9983, 0.3319, 0.0133], ["Ga", 0.1663, 0.6671, 0.0518], ["Ga", 0.3331, 0.9991, 0.0517], ["Ga", 0.1661, 0.1659, 0.0517], ["Ga", 0.3334, 0.5, 0.0523], ["Ga", 0.5003, 0.834, 0.0521], ["Ga", 0.5, 0.3329, 0.0519], ["Ga", 0.6668, 0.6667, 0.0517], ["Ga", 0.8333, 0.0008, 0.0515], ["Ga", 0.6664, 0.1664, 0.0512], ["Ga", 0.8336, 0.5011, 0.0516], ["Ga", 0.9996, 0.8329, 0.0512], ["Ga", 0.9993, 0.3327, 0.0519], ["N", 0.0, 0.5, 0.0645], ["N", 0.1667, 0.8333, 0.0645], ["N", 0.0, 0.0, 0.0645], ["N", 0.1667, 0.3333, 0.0645], ["N", 0.3333, 0.6667, 0.0645], ["N", 0.3333, 0.1667, 0.0645], ["N", 0.5, 0.5, 0.0645], ["N", 0.6667, 0.8333, 0.0645], ["N", 0.5, 0.0, 0.0645], ["N", 0.6667, 0.3333, 0.0645], ["N", 0.8333, 0.6667, 0.0645], ["N", 0.8333, 0.1667, 0.0645], ["Ga", 0.0, 0.5, 0.1035], ["Ga", 0.1667, 0.8333, 0.1035], ["Ga", 0.0, 0.0, 0.1035], ["Ga", 0.1667, 0.3333, 0.1035], ["Ga", 0.3333, 0.6667, 0.1035], ["Ga", 0.3333, 0.1667, 0.1035], ["Ga", 0.5, 0.5, 0.1035], ["Ga", 0.6667, 0.8333, 0.1035], ["Ga", 0.5, 0.0, 0.1035], ["Ga", 0.6667, 0.3333, 0.1035], ["Ga", 0.8333, 0.6667, 0.1035], ["Ga", 0.8333, 0.1667, 0.1035], ["N", 0.1667, 0.6667, 0.1163], ["N", 0.3333, 1.0, 0.1163], ["N", 0.1667, 0.1667, 0.1163], ["N", 0.3333, 0.5, 0.1163], ["N", 0.5, 0.8333, 0.1163], ["N", 0.5, 0.3333, 0.1163], ["N", 0.6667, 0.6667, 0.1163], ["N", 0.8333, 1.0, 0.1163], ["N", 0.6667, 0.1667, 0.1163], ["N", 0.8333, 0.5, 0.1163], ["N", 0.0, 0.8333, 0.1163], ["N", 1.0, 0.3333, 0.1163], ["Ga", 0.1667, 0.6667, 0.1553], ["Ga", 0.3333, 1.0, 0.1553], ["Ga", 0.1667, 0.1667, 0.1553], ["Ga", 0.3333, 0.5, 0.1553], ["Ga", 0.5, 0.8333, 0.1553], ["Ga", 0.5, 0.3333, 0.1553], ["Ga", 0.6667, 0.6667, 0.1553], ["Ga", 0.8333, 1.0, 0.1553], ["Ga", 0.6667, 0.1667, 0.1553], ["Ga", 0.8333, 0.5, 0.1553], ["Ga", 0.0, 0.8333, 0.1553], ["Ga", 1.0, 0.3333, 0.1553], ["N", 0.0, 0.5, 0.168], ["N", 0.1667, 0.8333, 0.168], ["N", 0.0, 0.0, 0.168], ["N", 0.1667, 0.3333, 0.168], ["N", 0.3333, 0.6667, 0.168], ["N", 0.3333, 0.1667, 0.168], ["N", 0.5, 0.5, 0.168], ["N", 0.6667, 0.8333, 0.168], ["N", 0.5, 0.0, 0.168], ["N", 0.6667, 0.3333, 0.168], ["N", 0.8333, 0.6667, 0.168], ["N", 0.8333, 0.1667, 0.168], ["Ga", 0.0, 0.5, 0.207], ["Ga", 0.1667, 0.8333, 0.207], ["Ga", 0.0, 0.0, 0.207], ["Ga", 0.1667, 0.3333, 0.207], ["Ga", 0.3333, 0.6667, 0.207], ["Ga", 0.3333, 0.1667, 0.207], ["Ga", 0.5, 0.5, 0.207], ["Ga", 0.6667, 0.8333, 0.207], ["Ga", 0.5, 0.0, 0.207], ["Ga", 0.6667, 0.3333, 0.207], ["Ga", 0.8333, 0.6667, 0.207], ["Ga", 0.8333, 0.1667, 0.207], ["N", 0.1667, 0.6667, 0.2198], ["N", 0.3333, 1.0, 0.2198], ["N", 0.1667, 0.1667, 0.2198], ["N", 0.3333, 0.5, 0.2198], ["N", 0.5, 0.8333, 0.2198], ["N", 0.5, 0.3333, 0.2198], ["N", 0.6667, 0.6667, 0.2198], ["N", 0.8333, 1.0, 0.2198], ["N", 0.6667, 0.1667, 0.2198], ["N", 0.8333, 0.5, 0.2198], ["N", 0.0, 0.8333, 0.2198], ["N", 1.0, 0.3333, 0.2198], ["H", 0.3333, 1.0, 0.2401], ["H", 0.1667, 0.1667, 0.2401], ["H", 0.3333, 0.5, 0.2401], ["H", 0.5, 0.8333, 0.2401], ["H", 0.6667, 0.6667, 0.2401], ["H", 0.6667, 0.1667, 0.2401], ["H", 0.8333, 0.5, 0.2401], ["H", 0.0, 0.8333, 0.2401], ["H", 1.0, 0.3333, 0.2401], ["Ga", 0.1682, 0.0305, 0.8358], ["Ba", 0.4232, 0.2147, 0.8887], ["Ga", 0.4937, 0.8243, 0.9469], ["O", 0.8409, 0.1457, 0.5948], ["Ga", 0.6559, 0.5001, 0.9474], ["O", 0.6278, 0.384, 0.8585], ["Ga", 0.5104, 0.7849, 0.7224], ["Ba", 0.043, 0.6685, 0.918], ["O", 0.1809, 0.3334, 0.5955], ["O", 0.6878, 0.8479, 0.5967], ["O", 0.01, 0.7704, 0.7609], ["O", 0.0097, 0.2822, 0.6789], ["Ba", 0.5946, 0.5415, 0.8197], ["O", 0.0093, 0.4899, 0.9638], ["Ga", 0.6879, 0.5375, 0.8801], ["O", 0.3798, 0.4548, 0.7858], ["O", 0.6008, 0.4782, 0.6617], ["Ba", 0.3845, 0.8688, 0.8729], ["Ga", 0.9538, 0.2577, 0.7922], ["O", 0.6459, 0.3409, 0.5985], ["O", 0.4834, 0.7994, 0.9122], ["O", 0.241, 0.0624, 0.5926], ["Ba", 0.4761, 0.464, 0.7361], ["Ga", 0.1361, 0.559, 0.8311], ["O", 0.6304, 0.0213, 0.8522], ["O", 0.6464, 0.7765, 0.7433], ["Ga", 0.816, 0.8483, 0.9477], ["Ba", 0.6647, 0.1868, 0.7517], ["O", 0.0168, 0.5261, 0.5988], ["O", 0.9003, 0.6799, 0.8174], ["O", 0.7343, 0.0052, 0.6444], ["Ba", 0.3979, 0.7087, 0.7792], ["Ga", 0.6102, 0.3548, 0.6842], ["O", 0.4722, 0.9704, 0.9627], ["O", 0.9108, 0.8033, 0.659], ["O", 0.3471, 0.6065, 0.7292], ["Ga", 0.3262, 0.3114, 0.9497], ["O", 0.0306, 0.9086, 0.8564], ["O", 0.3496, 0.0685, 0.8444], ["O", 0.743, 0.3181, 0.6674], ["O", 0.5138, 0.9912, 0.5979], ["Ba", 0.804, 0.29, 0.8638], ["O", 0.1668, 0.8373, 0.9627], ["O", 0.3098, 0.5195, 0.643], ["O", 0.0838, 0.2045, 0.7797], ["O", 0.604, 0.4752, 0.9134], ["O", 0.3821, 0.1946, 0.7861], ["Ba", 0.8931, 0.6403, 0.7172], ["Ba", 0.8756, 0.015, 0.6869], ["O", 0.5384, 0.7907, 0.6863], ["Ba", 0.4141, 0.2657, 0.6264], ["O", 0.8369, 0.8997, 0.9143], ["O", 0.1596, 0.6572, 0.8002], ["Ba", 0.7873, 0.9018, 0.867], ["Ba", 0.5956, 0.6916, 0.645], ["Ga", 0.3232, 0.5071, 0.6076], ["O", 0.9719, 0.9887, 0.9639], ["O", 0.6494, 0.8288, 0.964], ["Ga", 0.2541, 0.1445, 0.6905], ["Ga", 0.0523, 0.7418, 0.7943], ["O", 0.2034, 0.2143, 0.8298], ["Ba", 0.5459, 0.0238, 0.6771], ["Ba", 0.2397, 0.6123, 0.6816], ["O", 0.2012, 0.8099, 0.659], ["Ba", 0.9683, 0.9674, 0.6153], ["O", 0.13, 0.9501, 0.7035], ["Ba", 0.1038, 0.3614, 0.7334], ["Ba", 0.997, 0.325, 0.6291], ["O", 0.8389, 0.3544, 0.913], ["Ba", 0.9998, 0.1732, 0.9215], ["Ga", 0.0966, 0.8897, 0.668], ["O", 0.8332, 0.1861, 0.9627], ["O", 0.9891, 0.4942, 0.7051], ["Ga", 0.2635, 0.271, 0.7929], ["O", 0.2566, 0.2441, 0.7189], ["O", 0.9137, 0.337, 0.7654], ["O", 0.4924, 0.9921, 0.7975], ["O", 0.8985, 0.7352, 0.5948], ["O", 0.483, 0.501, 0.5977], ["O", 0.1773, 0.9374, 0.8041], ["Ba", 0.2293, 0.8056, 0.6106], ["O", 0.6196, 0.8054, 0.8108], ["O", 0.801, 0.671, 0.9608], ["Ga", 0.8316, 0.3347, 0.9477], ["O", 0.8006, 0.088, 0.8], ["O", 0.1139, 0.6693, 0.8562], ["O", 0.4883, 0.466, 0.964], ["O", 0.3181, 0.976, 0.9122], ["O", 0.1884, 0.3506, 0.9646], ["O", 0.6584, 0.4003, 0.7195], ["Ga", 0.6324, 0.9774, 0.8172], ["Ga", 0.3189, 0.9863, 0.9477], ["O", 0.3375, 0.6664, 0.5936], ["O", 0.6927, 0.3672, 0.9633], ["Ga", 0.872, 0.3178, 0.6913], ["O", 0.4351, 0.1865, 0.6812], ["O", 0.3358, 0.1571, 0.9635], ["O", 0.9942, 0.1973, 0.8709], ["O", 0.2501, 0.4996, 0.8477], ["O", 0.457, 0.9156, 0.7323], ["O", 0.3399, 0.6643, 0.9649], ["Ga", 0.1816, 0.5096, 0.9505], ["Ba", 0.3903, 0.5489, 0.8944], ["O", 0.8765, 0.6417, 0.881], ["Ga", 0.1175, 0.3067, 0.8466], ["Ga", 0.3814, 0.0592, 0.8083], ["Ba", 0.8382, 0.8947, 0.7774], ["O", 0.1676, 0.5228, 0.916], ["O", 0.612, 0.636, 0.8652], ["Ga", 0.9791, 0.7219, 0.8511], ["Ga", 0.6782, 0.0012, 0.6099], ["Ba", 0.2595, 0.9779, 0.7458], ["O", 0.0089, 0.363, 0.8243], ["Ba", 0.8172, 0.5344, 0.6284], ["O", 0.7669, 0.1529, 0.7105], ["O", 0.2806, 0.2931, 0.9156], ["O", 0.16, 0.0824, 0.6575]]}, "definitions": "The barrier for holes is the channel's valence edge less the insulator's, and that for electrons is the insulator's conduction edge less the channel's. By our own rule, the glass's valence edge passes over one filled level for every 20 anions, which in oxides usually puts it 0.2 to 0.7 eV under the highest, and with nitrogen can put it further. Its conduction edge passes over up to as many empty levels that are spread over fewer than ten atoms.", "run_times": ["r²SCAN and HSE06 on the channel's crystal (4 atoms): 11 s on 16 vCPUs (Intel Xeon).", "melt, quench and vibrations of the glass with PET-MAD, 6 runs (108 atoms): 1,733 to 1,853 s each on 4 vCPUs (AMD EPYC).", "r²SCAN relaxation of the glass in the DFT code, 6 runs (108 atoms): 305 to 753 s each on 16 vCPUs (AMD EPYC, Intel Xeon).", "levels of the glass in the DFT code, once with HSE06 and twice with dielectric-dependent PBE0, 6 runs (108 atoms): 420 to 962 s each on 16 vCPUs (AMD EPYC, Intel Xeon).", "melt and quench of the insulator on the channel with PET-MAD, 10 runs (285 atoms): 1,143 to 1,319 s each on 16 vCPUs (AMD EPYC).", "r²SCAN relaxation of the stack in the DFT code, 10 runs (375 atoms): 440 to 1,675 s each on 16 vCPUs (Intel Xeon)."]}